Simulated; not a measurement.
{"formula": "WS2", "space_group": "P6_3/mmc", "property": "self-trapping of a carrier as a small polaron", "of": {"carrier": "electron"}, "method": {"name": "r²SCAN+rVV10 supercell at one k-point, searched from several distortions in PBEsol, with the carrier's self-interaction avoided by taking its energy from an orbital of the distorted, neutral cell and its forces from a run with a twentieth of it", "program": "VASP 6.6.1, with our DFT code for the permittivities", "known_error": "In 34 cases in oxides and halides, of which only three were free holes, it agreed with measurement on whether a carrier traps itself."}, "notes": ["A starting distortion around a single atom was calculated for W, and for no other element.", "The values leave out spin–orbit coupling.", "The remaining notes are on the crystal's structure and ground state.", "The gap in r²SCAN+rVV10 is typically 20 to 30% too narrow, by our tests."], "structure": {"cell": {"a": 3.17, "c": 12.492}, "sites": [["W", "2c", "1/3", "2/3", 0.25], ["S", "4f", "1/3", "2/3", 0.6249]], "relaxed_in": "r²SCAN+rVV10", "starting_structure": "a measured one from the Crystallography Open Database"}, "values": {"trapping_energy_eV": 0.0}, "ground_state": {"method": "r²SCAN+rVV10", "program": "our DFT code", "energy_above_hull_meV_per_atom": 0, "magnetic_order": "none"}, "notes_on_the_results": {"notes": ["The supercell has 54 atoms, and its images lie 9.5 Å apart. In that cell, at one mean-value k-point, away from Γ, VASP relaxed two starting distortions with PBEsol, in which none bound the electron, and then the likeliest of them with r²SCAN+rVV10. In r²SCAN+rVV10, at that k-point, the undistorted cell's lowest empty orbital is 79% on W and 21% on S, counting only what lies within spheres about the atoms, which would miss much of it if it is s-like.", "No self-trapped electron was found. From the likeliest starting structure it spread too far to count as localised in both functionals, even when the forces that it exerts on the atoms were artificially increased. So the trapping energy is given as 0. A large polaron, wider than the cell, isn't ruled out."]}, "run_times": {"this_property": ["Our DFT code, r²SCAN single point, 2 runs (6 atoms): 5 s (98 k-points) and 5 s (432 k-points) on 4 vCPUs (AMD EPYC).", "Our DFT code, r²SCAN single point with band energies, 3 runs (6 atoms, 98 k-points): from 4 s (bands at 7 k-points) to 5 s (bands at 21 k-points) on 4 vCPUs (AMD EPYC), summing to 14 s.", "Our DFT code, r²SCAN DFPT Γ-point phonons, permittivity and Born charges with their ground state (6 atoms, 243 k-points, 243-point k-mesh for the density and further k-points of its own for the field's response): 18 s on 16 vCPUs (AMD EPYC)."]}}